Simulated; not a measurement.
{"case": "Pd in place of Ni at the interface of NiSi₂(110) on Si(110)", "method": "The results below are calculated by density functional theory, and not measured. Each follows the name of its functional. The learned potential PET-MAD relaxed 119 starting structures. From its lowest and displacements of the best, r²SCAN in our DFT code (PAW, 500 eV, Gaussian smearing of 0.1 eV) relaxed 16 to 0.02 eV/Å on a shifted 3×3 k-mesh, and gave the listed sites' values on 6×5. The slab has a dipole correction. Its two ends are held, at the distance that PET-MAD's relaxation or else the clean cell gave, unless r²SCAN's stress across it was over 0.3 GPa and so reset that. HSE06, also in our DFT code, ran on the whole cell at r²SCAN's structures. Its value is its difference from r²SCAN on 4×3, added to r²SCAN's. Taking that on 3×3 instead moves the energies and shifts that are given by up to 0.01 eV. For 3 of HSE06's sites our DFT code warned that a state with a gap or unpaired electrons might lie lower, which wasn't pursued. Band edges are the bulk crystal's in the same functional, placed in the cell by the potential at its atoms. For the lower density, only each region's lowest site, and any undistorted rival of a distorted one, were relaxed again by r²SCAN in a wider cell, with spin where they had it and values on 3×3. The meshes leave a change of under about 0.03 eV between the densities unresolved. A site has spin only where a moment is given. Nothing has spin–orbit coupling.", "check_against_measurements": "This method failed its check against measurements: r²SCAN missed 14 segregation and partition energies at silicides and germanides by 0.46 eV (root mean square), against 0.28 eV for guessing zero, though nearly all of those rest on one study each and about half weren't at equilibrium. Its shifts at the lowest site missed 22 measured changes in the effective barrier, mostly at unknown densities of dopant, by 0.26 eV, against 0.29 eV for guessing no change, and had the right sign for only 11 of the 15 that were 0.1 eV or more. No measurement tested the segregation energy from the semiconductor's interior, which site is lowest, the barriers themselves, or any value in HSE06 or at the lower density.", "numerical_checks": "In 24 cases at contacts, r²SCAN single points in VASP came within 0.08 eV of our DFT code's for one segregation energy each and any shift, and a finer k-mesh moved those by up to 0.04 eV. A longer search found no lower site for that energy but for a form of Se in Si that only a dense sheet can take. A slab thinner by a fifth moved four dopants' energies at one contact by up to 0.07 eV from the semiconductor's interior and 0.13 eV from the metal's.", "limits": "This is one ordered interface at 0 K, with one dopant atom in each cell. It has no steps, dislocations, vacancies, clusters or second phases, which can dominate a real sample, and nothing tests whether so much of the dopant would dissolve.", "interface": "Calculated figures here are r²SCAN's, unless another method is named. NiSi₂ (fluorite type, space group Fm-3m, with a = 5.39 Å before straining) is laid with its (110) face on Si(110), and its [0 0 1] direction along the semiconductor's [0 0 1]. The semiconductor has r²SCAN's own lattice, and the contact is strained to fit it, by +1.1% both along that direction and across it. That leaves it under a mean tension of 2.0 GPa, which a relaxed film lacks. That stress lowers a dopant's energy inside the contact by about 0.06 eV for each 5 Å³ that it adds, and does the opposite for one that shrinks the crystal. The Si ends in a plane of 6 Si. The next plane has 6 Si and 3 Ni, and the one over it 6 Si and 3 Ni. The bonds from the semiconductor to the contact, up to 1.2 times the sum of the covalent radii, are 6 Si–Si of 2.37 to 2.61 Å and 3 Si–Ni of 2.37 Å. The slab has 29 Å of the semiconductor under 15 Å of the contact. The contact's far face is held on the strained crystal's sites, and is bare. Hydrogen closes every bond of the semiconductor's far face. The learned potential PET-MAD searched over where each crystal ends and how the two lie, with single atoms of Ni and Si added or removed, and r²SCAN relaxed 10 of its lowest structures. The lowest of those was taken. Short anneals with that potential then found no lower arrangement of the same atoms. The search may have missed a lower structure, and kept only abrupt ones, so any mixing or further reaction of the two crystals is left out. The structure wasn't compared with a measured one.", "definitions": "The segregation energy is that of the cell with Pd on the lowest site found at the interface, less that with it on the lowest found in one side's interior, both in place of Ni. It is negative where the dopant prefers the interface, which reaches from about 3.9 Å under the boundary to 3.8 Å over it. The boundary is the height at which Si, below, meets NiSi₂. The energies in sites count from that lowest site at the interface. Every cell is neutral and has one dopant, so in an interior too the dopants form a sheet. Its carriers can pass to the other side, 1 to 2 nm away, so that reference isn't a bulk crystal's at a set Fermi level. The shift is the doped cell's barrier for electrons less the clean cell's, from the electrostatic potential at the deep atoms of each side, so that it includes any band bending in the first 1 to 2 nm. The barrier for holes changes by as much the other way. A barrier lies between the Fermi level and a band edge of bulk Si, and is negative where the Fermi level is in that band. Pd was also tried in place of Si or as an interstitial, with DFT only where the potential put that near the lowest. Sites that replace different atoms are compared at the chemical potentials that the crystals Si and NiSi₂ set.", "warnings": ["Some of these results are doubtful; see the notes after them."], "dopant_density_in_1e14_per_cm2": 1.59, "segregation_energy_eV": {"from the interior of NiSi₂": {"r2SCAN": -0.33, "HSE06": -0.28}}, "electron_barrier_shift_eV": {"r2SCAN": 0.01, "HSE06": 0.02}, "lowest_site_at_the_interface": {"relaxed_in": "r2SCAN", "place": "the first atomic layer of NiSi₂", "sort": "in place of Ni", "height_over_the_boundary_A": 0.9, "neighbours": "7 Si at 2.41 to 2.48 Å", "replaces_atom": 92}, "barriers_eV": {"r2SCAN": {"clean": {"for electrons": 0.33, "for holes": 0.45}, "doped": {"for electrons": 0.34, "for holes": 0.44}}, "HSE06": {"clean": {"for electrons": 0.46, "for holes": 0.69}, "doped": {"for electrons": 0.48, "for holes": 0.67}}}, "at_a_lower_density_in_r2SCAN": {"dopant_density_in_1e14_per_cm2": 0.8, "segregation_energy_eV": {"from the interior of NiSi₂": -0.3}, "electron_barrier_shift_eV": 0.01, "neighbours_at_the_interface": "7 Si at 2.40 to 2.48 Å"}, "over_all_sorts_of_site_in_r2SCAN": {"lowest_sort": {"at the interface": "in place of Si", "inside Si": "as an interstitial", "inside NiSi₂": "in place of Si"}, "segregation_energy_eV": {"from the interior of Si": -1.53, "from the interior of NiSi₂": 0.26}, "electron_barrier_shift_eV": 0.03}, "sites": [{"relaxed_in": "r2SCAN", "place": "the interior of Si", "sort": "as an interstitial", "height_over_the_boundary_A": -14.5, "neighbours": "7 Si at 2.41 to 2.67 Å", "counts_as_the_interface": false, "energy_eV": {"r2SCAN": 1.38}}, {"relaxed_in": "r2SCAN", "place": "the first atomic layer of NiSi₂", "sort": "in place of Si", "height_over_the_boundary_A": 0.8, "neighbours": "7 Si at 2.43 to 2.77 Å and 3 Ni at 2.52 to 2.60 Å", "replaces_atom": 93, "counts_as_the_interface": true, "energy_eV": {"r2SCAN": -0.15, "HSE06": -0.26}, "electron_barrier_shift_eV": {"r2SCAN": 0.03, "HSE06": 0.03}}, {"relaxed_in": "r2SCAN", "place": "the first atomic layer of NiSi₂", "sort": "in place of Ni", "height_over_the_boundary_A": 0.9, "neighbours": "7 Si at 2.41 to 2.48 Å", "replaces_atom": 92, "counts_as_the_interface": true, "energy_eV": {"r2SCAN": 0.0, "HSE06": 0.0}, "electron_barrier_shift_eV": {"r2SCAN": 0.01, "HSE06": 0.02}}, {"relaxed_in": "r2SCAN", "place": "the second atomic layer of NiSi₂", "sort": "in place of Si", "height_over_the_boundary_A": 2.8, "neighbours": "6 Si at 2.54 to 2.63 Å and 4 Ni at 2.56 to 2.59 Å", "replaces_atom": 95, "counts_as_the_interface": true, "energy_eV": {"r2SCAN": -0.12}, "electron_barrier_shift_eV": {"r2SCAN": 0.0}}, {"relaxed_in": "r2SCAN", "place": "the second atomic layer of NiSi₂", "sort": "in place of Ni", "height_over_the_boundary_A": 2.8, "neighbours": "8 Si at 2.43 to 2.52 Å", "replaces_atom": 94, "counts_as_the_interface": true, "energy_eV": {"r2SCAN": 0.34}, "electron_barrier_shift_eV": {"r2SCAN": -0.02}}, {"relaxed_in": "r2SCAN", "place": "the interior of NiSi₂", "sort": "in place of Si", "height_over_the_boundary_A": 8.5, "neighbours": "4 Ni at 2.56 to 2.58 Å and 6 Si at 2.56 to 2.61 Å", "replaces_atom": 134, "counts_as_the_interface": false, "energy_eV": {"r2SCAN": -0.42}}, {"relaxed_in": "r2SCAN", "place": "the interior of NiSi₂", "sort": "in place of Ni", "height_over_the_boundary_A": 8.5, "neighbours": "8 Si at 2.45 to 2.47 Å", "replaces_atom": 133, "counts_as_the_interface": false, "energy_eV": {"r2SCAN": 0.33, "HSE06": 0.28}}], "change_in_an_electrons_potential_energy": {"about": "In r²SCAN, with the dopant on that lowest site: the median over the other atoms in slices of 4 Å, against the deep atoms of Si.", "height_over_the_boundary_A": [-29, -25, -21, -17, -14, -10, -6, -2, 2, 6, 9, 13, 16], "eV": [0.0, 0.0, 0.0, 0.0, 0.0, 0.0, 0.0, 0.0, -0.03, -0.01, -0.01, -0.01, -0.01]}, "structures": {"about": "Cartesian positions in Å, both relaxed in r²SCAN. The doped one has the lowest site at the interface, and began from PET-MAD's relaxed structure. Atoms count from 1.", "cell": [[3.8496, 5.4442, 0.0], [-7.6993, 5.4442, 0.0], [0.0, 0.0, 60.1069]], "boundary_z": 37.58, "held_atoms": [1, 2, 3, 4, 13, 14, 15, 16, 25, 26, 27, 28, 37, 38, 39, 40, 41, 42, 142, 143, 144, 145, 146, 147, 160, 161, 162, 163, 164, 165, 178, 179, 180, 181, 182, 183], "clean": ["Si -1.930 8.170 7.656", "Si -3.856 4.066 7.655", "Si -3.855 5.438 9.564", "Si -1.930 6.798 9.565", "Si -1.926 8.160 11.488", "Si -3.850 4.078 11.488", "Si -3.847 5.438 13.412", "Si -1.922 6.801 13.412", "Si -1.918 8.161 15.338", "Si -3.843 4.079 15.338", "Si -3.839 5.440 17.263", "Si -1.914 6.802 17.264", "Si 1.919 2.726 7.656", "Si -3.855 9.510 7.656", "Si 3.844 5.438 9.565", "Si -5.780 6.798 9.564", "Si 1.924 2.716 11.488", "Si -3.850 9.522 11.488", "Si 3.852 5.438 13.412", "Si -5.771 6.801 13.412", "Si 1.932 2.717 15.338", "Si -3.843 9.523 15.338", "Si 3.860 5.440 17.263", "Si -5.764 6.802 17.264", "Si -1.930 2.726 7.655", "Si -0.006 4.066 7.656", "Si -0.006 5.438 9.565", "Si 1.919 6.797 9.564", "Si -1.926 2.715 11.487", "Si -0.001 4.077 11.488", "Si 0.003 5.438 13.412", "Si 1.928 6.801 13.412", "Si -1.918 2.717 15.337", "Si 0.007 4.079 15.338", "Si 0.011 5.440 17.263", "Si 1.936 6.802 17.263", "H -1.930 7.302 6.440", "H -3.857 4.933 6.439", "H -5.780 7.303 6.439", "H -3.855 10.377 6.439", "H -1.929 1.858 6.439", "H -0.006 4.934 6.439", "Si -1.910 8.162 19.189", "Si -3.835 4.080 19.189", "Si -3.831 5.441 21.114", "Si -1.906 6.803 21.115", "Si -1.902 8.164 23.040", "Si -3.827 4.082 23.039", "Si -3.823 5.442 24.963", "Si -1.898 6.805 24.966", "Si -1.895 8.165 26.892", "Si -3.819 4.083 26.888", "Si -3.815 5.444 28.812", "Si -1.890 6.806 28.819", "Si -1.886 8.167 30.746", "Si -3.811 4.084 30.735", "Si 1.939 2.718 19.189", "Si -3.835 9.525 19.189", "Si 3.868 5.441 21.114", "Si -5.756 6.803 21.115", "Si 1.947 2.720 23.040", "Si -3.827 9.526 23.039", "Si 3.876 5.442 24.964", "Si -5.748 6.805 24.966", "Si 1.955 2.721 26.892", "Si -3.819 9.527 26.888", "Si 3.884 5.444 28.812", "Si -5.740 6.806 28.819", "Si 1.963 2.723 30.746", "Si -3.811 9.528 30.735", "Si -1.910 2.718 19.189", "Si 0.015 4.080 19.189", "Si 0.019 5.441 21.114", "Si 1.944 6.803 21.115", "Si -1.902 2.720 23.040", "Si 0.023 4.082 23.039", "Si 0.026 5.442 24.964", "Si 1.951 6.805 24.966", "Si -1.895 2.721 26.892", "Si 0.030 4.083 26.888", "Si 0.034 5.444 28.812", "Si 1.959 6.806 28.819", "Si -1.886 2.723 30.746", "Si 0.039 4.084 30.735", "Si -3.807 5.452 32.651", "Si -1.882 6.806 32.673", "Si -1.878 8.170 34.596", "Si -3.802 4.075 34.555", "Si -3.806 5.462 36.470", "Si -1.880 6.888 36.571", "Si -3.816 4.119 38.434", "Ni -1.894 8.180 38.553", "Si -3.820 6.965 38.587", "Ni -3.821 5.501 40.384", "Si -5.748 4.171 40.319", "Si -5.744 6.857 40.415", "Ni -1.900 8.260 42.276", "Si -3.824 6.905 42.245", "Si -3.822 9.593 42.256", "Si 3.893 5.452 32.651", "Si -5.732 6.806 32.673", "Si 1.972 2.726 34.596", "Si -3.802 9.519 34.555", "Si 0.044 0.018 36.470", "Si -5.730 6.888 36.571", "Si -3.816 9.563 38.434", "Ni 1.956 2.736 38.553", "Si 0.030 1.521 38.587", "Ni 0.028 0.057 40.383", "Si 1.951 4.171 40.319", "Si -1.894 1.413 40.415", "Ni 1.950 2.816 42.276", "Si 0.026 1.461 42.245", "Si 0.027 4.149 42.256", "Si 0.043 5.452 32.651", "Si 1.968 6.806 32.673", "Si -1.878 2.726 34.596", "Si 0.047 4.075 34.555", "Si 0.044 5.462 36.470", "Si -1.880 1.443 36.571", "Si 0.034 4.119 38.434", "Ni -1.894 2.736 38.553", "Si 0.030 6.965 38.587", "Ni 0.028 5.501 40.384", "Si -1.898 4.171 40.319", "Si -1.894 6.857 40.415", "Ni -1.900 2.816 42.276", "Si 0.026 6.905 42.245", "Si -3.822 4.149 42.256", "Ni 0.026 5.546 44.134", "Si -1.899 4.193 44.146", "Si -1.896 6.887 44.160", "Ni -1.894 2.823 46.050", "Si 0.030 6.910 46.032", "Si -3.815 4.171 46.030", "Ni 0.039 5.539 47.912", "Si -1.888 4.186 47.941", "Si -1.884 6.889 47.935", "Ni -1.880 2.807 49.835", "Si 0.043 6.892 49.826", "Si -3.804 4.172 49.820", "Ni 0.048 5.527 51.719", "Si -1.877 4.179 51.719", "Si -1.877 6.875 51.719", "Ni -1.876 2.805 53.607", "Si 0.049 6.901 53.607", "Si -3.801 4.153 53.607", "Ni 0.026 0.102 44.134", "Si 1.950 4.193 44.146", "Si -1.896 1.443 44.160", "Ni 1.956 2.823 46.050", "Si 0.030 1.466 46.032", "Si 0.034 4.171 46.030", "Ni 0.039 0.095 47.912", "Si 1.962 4.186 47.941", "Si -1.884 1.445 47.935", "Ni 1.969 2.807 49.835", "Si 0.043 1.447 49.826", "Si 0.045 4.173 49.820", "Ni 0.048 0.083 51.719", "Si 1.972 4.179 51.719", "Si -1.877 1.431 51.719", "Ni 1.974 2.805 53.607", "Si 0.049 1.457 53.607", "Si 0.049 4.153 53.607", "Ni -3.823 5.546 44.134", "Si -5.749 4.193 44.146", "Si -5.745 6.887 44.160", "Ni -1.894 8.267 46.050", "Si -3.820 6.910 46.032", "Si -3.815 9.616 46.030", "Ni -3.811 5.539 47.912", "Si -5.737 4.186 47.941", "Si -5.733 6.889 47.935", "Ni -1.880 8.252 49.835", "Si -3.806 6.892 49.826", "Si -3.804 9.617 49.820", "Ni -3.802 5.527 51.719", "Si -5.727 4.179 51.719", "Si -5.727 6.875 51.719", "Ni -1.876 8.249 53.607", "Si -3.801 6.901 53.607", "Si -3.801 9.598 53.607"], "doped": ["Si -1.930 8.170 7.579", "Si -3.856 4.066 7.579", "Si -3.855 5.438 9.488", "Si -1.930 6.798 9.488", "Si -1.925 8.161 11.410", "Si -3.850 4.078 11.411", "Si -3.847 5.441 13.334", "Si -1.922 6.802 13.334", "Si -1.918 8.164 15.258", "Si -3.842 4.082 15.259", "Si -3.839 5.444 17.183", "Si -1.914 6.806 17.183", "Si 1.919 2.726 7.579", "Si -3.855 9.510 7.579", "Si 3.844 5.438 9.488", "Si -5.780 6.798 9.488", "Si 1.924 2.717 11.410", "Si -3.850 9.522 11.411", "Si 3.853 5.441 13.334", "Si -5.771 6.802 13.335", "Si 1.932 2.720 15.259", "Si -3.842 9.526 15.259", "Si 3.860 5.444 17.184", "Si -5.763 6.806 17.185", "Si -1.930 2.726 7.579", "Si -0.006 4.066 7.579", "Si -0.006 5.438 9.488", "Si 1.919 6.797 9.488", "Si -1.925 2.717 11.410", "Si -0.001 4.078 11.411", "Si 0.003 5.440 13.334", "Si 1.928 6.802 13.335", "Si -1.918 2.720 15.259", "Si 0.007 4.082 15.259", "Si 0.011 5.444 17.184", "Si 1.936 6.806 17.185", "H -1.930 7.302 6.363", "H -3.857 4.933 6.362", "H -5.780 7.303 6.363", "H -3.855 10.377 6.363", "H -1.929 1.858 6.363", "H -0.006 4.934 6.363", "Si -1.910 8.168 19.107", "Si -3.835 4.085 19.108", "Si -3.831 5.447 21.032", "Si -1.906 6.809 21.032", "Si -1.902 8.171 22.955", "Si -3.827 4.088 22.957", "Si -3.823 5.451 24.880", "Si -1.898 6.812 24.879", "Si -1.895 8.175 26.801", "Si -3.820 4.091 26.804", "Si -3.815 5.454 28.727", "Si -1.891 6.815 28.723", "Si -1.887 8.179 30.643", "Si -3.811 4.093 30.649", "Si 1.940 2.723 19.109", "Si -3.835 9.529 19.109", "Si 3.868 5.447 21.034", "Si -5.756 6.809 21.035", "Si 1.947 2.727 22.960", "Si -3.827 9.533 22.959", "Si 3.876 5.451 24.884", "Si -5.748 6.812 24.887", "Si 1.955 2.729 26.814", "Si -3.820 9.536 26.810", "Si 3.883 5.454 28.735", "Si -5.740 6.815 28.742", "Si 1.962 2.733 30.670", "Si -3.812 9.539 30.659", "Si -1.910 2.724 19.109", "Si 0.015 4.085 19.109", "Si 0.019 5.447 21.034", "Si 1.944 6.809 21.035", "Si -1.902 2.727 22.960", "Si 0.023 4.089 22.959", "Si 0.027 5.451 24.884", "Si 1.952 6.813 24.887", "Si -1.895 2.731 26.813", "Si 0.031 4.092 26.810", "Si 0.035 5.455 28.733", "Si 1.960 6.817 28.742", "Si -1.886 2.735 30.669", "Si 0.040 4.096 30.659", "Si -3.807 5.465 32.563", "Si -1.882 6.815 32.560", "Si -1.879 8.186 34.464", "Si -3.812 4.087 34.467", "Si -3.802 5.476 36.380", "Si -1.873 6.849 36.378", "Si -3.711 4.180 38.378", "Pd -1.895 8.212 38.449", "Si -3.903 6.890 38.548", "Ni -3.818 5.492 40.383", "Si -5.755 4.197 40.385", "Si -5.747 6.861 40.399", "Ni -1.897 8.240 42.296", "Si -3.821 6.894 42.249", "Si -3.822 9.578 42.250", "Si 3.889 5.464 32.580", "Si -5.732 6.815 32.598", "Si 1.976 2.729 34.527", "Si -3.804 9.533 34.489", "Si 0.026 0.042 36.405", "Si -5.737 6.904 36.521", "Si -3.921 9.630 38.393", "Ni 1.933 2.733 38.524", "Si 0.029 1.499 38.574", "Ni 0.015 0.059 40.384", "Si 1.951 4.152 40.314", "Si -1.894 1.423 40.402", "Ni 1.955 2.797 42.270", "Si 0.022 1.457 42.247", "Si 0.033 4.136 42.254", "Si 0.046 5.464 32.577", "Si 1.967 6.822 32.601", "Si -1.880 2.750 34.524", "Si 0.059 4.082 34.485", "Si 0.056 5.467 36.400", "Si -1.881 1.478 36.506", "Si 0.038 4.125 38.391", "Ni -1.864 2.740 38.522", "Si 0.121 6.893 38.545", "Ni 0.043 5.480 40.375", "Si -1.888 4.156 40.312", "Si -1.885 6.822 40.446", "Ni -1.901 2.810 42.272", "Si 0.033 6.892 42.241", "Si -3.822 4.136 42.255", "Ni 0.030 5.534 44.131", "Si -1.896 4.184 44.144", "Si -1.895 6.873 44.173", "Ni -1.891 2.813 46.046", "Si 0.033 6.899 46.030", "Si -3.814 4.161 46.033", "Ni 0.041 5.533 47.912", "Si -1.885 4.180 47.937", "Si -1.883 6.882 47.941", "Ni -1.880 2.806 49.834", "Si 0.044 6.889 49.825", "Si -3.804 4.170 49.822", "Ni 0.048 5.527 51.719", "Si -1.877 4.179 51.719", "Si -1.877 6.875 51.719", "Ni -1.876 2.805 53.607", "Si 0.049 6.901 53.607", "Si -3.801 4.153 53.607", "Ni 0.030 0.086 44.128", "Si 1.953 4.181 44.140", "Si -1.892 1.433 44.157", "Ni 1.958 2.813 46.045", "Si 0.032 1.455 46.027", "Si 0.036 4.163 46.030", "Ni 0.040 0.089 47.910", "Si 1.964 4.179 47.937", "Si -1.882 1.439 47.935", "Ni 1.971 2.805 49.834", "Si 0.044 1.444 49.824", "Si 0.047 4.170 49.822", "Ni 0.048 0.083 51.719", "Si 1.972 4.179 51.719", "Si -1.877 1.431 51.719", "Ni 1.974 2.805 53.607", "Si 0.049 1.457 53.607", "Si 0.049 4.153 53.607", "Ni -3.822 5.532 44.135", "Si -5.746 4.179 44.155", "Si -5.743 6.875 44.159", "Ni -1.892 8.257 46.059", "Si -3.818 6.901 46.031", "Si -3.814 9.607 46.030", "Ni -3.810 5.533 47.912", "Si -5.736 4.181 47.943", "Si -5.733 6.883 47.935", "Ni -1.879 8.250 49.838", "Si -3.805 6.888 49.825", "Si -3.803 9.614 49.821", "Ni -3.802 5.527 51.719", "Si -5.727 4.179 51.719", "Si -5.727 6.875 51.719", "Ni -1.876 8.249 53.607", "Si -3.801 6.901 53.607", "Si -3.801 9.598 53.607"]}, "notes_on_the_results": {"warnings": ["At the interface r²SCAN puts Pd 0.15 eV lower in place of Si, so the main values aren't those of its lowest site.", "Inside NiSi₂, r²SCAN puts Pd 0.74 eV lower in place of Si, so the main value from there isn't counted from its lowest site.", "In r²SCAN Pd lies lower inside NiSi₂ than on any site that was found at the interface."]}, "run_times": ["r²SCAN relaxation in our DFT code, 18 runs (183 to 184 atoms): 166 to 416 s each on 16 vCPUs (AMD EPYC).", "search of the dopant's sites with the learned potential PET-MAD (183 atoms): 354 s on 16 vCPUs (Intel Xeon).", "r²SCAN single point in our DFT code, 19 runs (2 to 184 atoms): 3 to 586 s each on 16 vCPUs (AMD EPYC).", "HSE06 single point in our DFT code, 8 runs (183 atoms): 311 to 508 s each on 32 vCPUs (AMD EPYC).", "HSE06 single point in our DFT code (2 atoms): 7 s on 16 vCPUs (AMD EPYC).", "HSE06 single point in our DFT code (3 atoms): 26 s on 16 vCPUs (AMD EPYC).", "r²SCAN relaxation in our DFT code, 4 runs (366 atoms): 145 to 322 s each on 32 vCPUs (AMD EPYC).", "r²SCAN single point in our DFT code, 3 runs (366 atoms): 187 to 428 s each on 32 vCPUs (AMD EPYC).", "r²SCAN band edges of a bulk crystal in our DFT code, 2 runs (2 atoms): 5 s each on 16 vCPUs (AMD EPYC).", "HSE06 band edges of a bulk crystal in our DFT code (2 atoms): 7 s on 16 vCPUs (AMD EPYC)."]}